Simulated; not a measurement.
{"formula": "PrPt2", "space_group": "Fd-3m", "property": "relaxed structure and ground state", "method": {"name": "rVV10", "program": "VASP 6.6.1", "in_general": "The crystal is relaxed with density functional theory in VASP, a plane-wave PAW code, using rVV10, a nonlocal van der Waals functional, with spin. DFT starts from a learned potential's guess (PET-MAD or PET-OMat) where that lies near the starting structure, and from the starting structure too where the guess goes far. A few collinear magnetic orders are tried wherever a moment survives, and the relaxation keeps the starting symmetry unless such an order lowers it. All this is at 0 K, for perfectly ordered crystals, without zero-point energy, spin–orbit coupling or a Hubbard U. VASP gives the energies, forces and stresses, and our own optimiser moves the atoms and the cell, with the stress corrected for the finite cutoff.", "caveats": ["Holding 4f in the core can leave false steps in formation energy against La and Lu, which keep it in the valence. We haven't measured them in rVV10. A frozen 4f shell overstates the lanthanides' contraction. In our r²SCAN tests against measured cells, insulators' volumes were typically 2% too large with Pr or Nd and 1 to 2% too small with Dy to Tm, against 0.5% too large with Y, La or Lu.", "Our PAW files hold the 4f electrons of Pr in the core, as those of a trivalent ion, so its 4f moments and levels are left out unless a method treats that shell by name."]}, "notes": ["Pr is calculated as trivalent, with its 4f electrons held in the core, so their moment and levels are left out.", "Holding 4f in the core can leave false steps in formation energy against La and Lu, which keep it in the valence. We haven't measured them in rVV10. A frozen 4f shell overstates the lanthanides' contraction. In our r²SCAN tests against measured cells, insulators' volumes were typically 2% too large with Pr or Nd and 1 to 2% too small with Dy to Tm, against 0.5% too large with Y, La or Lu."], "structure": {"origin_choice": 2, "cell": {"a": 7.919}, "sites": [["Pr", "8a", 0.125, 0.125, 0.125], ["Pt", "16d", 0.5, 0.5, 0.5]], "relaxed_in": "rVV10", "starting_structure": "a measured one from the Crystallography Open Database", "before_relaxation": {"space_group": "Fd-3m", "origin_choice": 2, "cell": {"a": 7.709}, "sites": [["Pr", "8a", 0.125, 0.125, 0.125], ["Pt", "16d", 0.5, 0.5, 0.5]]}}, "values": {"volume_Å3_per_atom": 20.69, "density_g_per_cm3": 14.21, "formation_energy_eV_per_atom": -1.013, "band_gap_eV": 0.0, "magnetic_order_without_4f_moments": "none"}, "measured": ["Measured at an unlisted temperature: a = 7.709 Å (Cryst. Electr. Field Eff. f-Electron Magn., Proc. 4th Int. Conf. 1981, 13, 1982; COD 1538203). The relaxed volume is 8.4% larger."], "notes_on_the_results": {"notes": ["Relaxed PrPt₂: space group Fd-3m, 6 atoms in the primitive cell, 20.69 Å³ per atom, 14.21 g/cm³", "Neighbours: Pr has 12 Pt at 3.28 Å and 4 Pr at 3.43 Å. Pt has 6 Pt at 2.80 Å and 6 Pr at 3.28 Å [icosahedron].", "Formation energy: −1.013 eV per atom, from double hcp Pr (space group P6_3/mmc) and fcc Pt (space group Fm-3m).", "Magnetism: no moments. No lower state came from starting with parallel spins. Pr's 4f moment is left out, since its 4f electrons are held in the core.", "Band gap (rVV10): none, so it is a metal. The density of states at the Fermi level, averaged over about 0.1 eV, is 0.32 per eV per atom."]}, "run_times": {"this_calculation": ["The learned potential PET-OMat, first guess at the structure, which DFT may not use (6 atoms): 7 s on 4 vCPUs (Intel Xeon).", "VASP, rVV10 single point, 4 runs (6 atoms): from 27 s (6×6×6 k-mesh, light settings) to 52 s (6×6×6 k-mesh, spin-polarised, light settings) on 16 vCPUs, summing to 2.6 min.", "The learned potential PET-OMat, finite-difference Hessian to precondition DFT's relaxation (6 atoms): 10 s on 4 vCPUs (AMD EPYC).", "VASP, rVV10 relaxation (6 atoms, 6×6×6 k-mesh, 3 steps): 1.7 min on 16 vCPUs (AMD EPYC).", "VASP, rVV10 single point with band energies (6 atoms, 7×7×7 k-mesh, bands at 45 k-points): 57 s on 16 vCPUs (Intel Xeon).", "Together these used 85 vCPU-minutes."]}}